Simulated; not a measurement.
{"formula": "InGa2Te3", "space_group": "C2/m", "property": "point defect", "of": {"defect": "F on Te's site", "site": ["Te", "4i", 0.4665, 0, 0.6842]}, "method": {"name": "HSE06 supercell at one k-point, with the atoms held where r²SCAN+rVV10 left them after a search in PBEsol, and corrected for its size", "program": "VASP 6.6.1, with our DFT code for the band gap and the permittivities, and pydefect 0.10.1 for the correction"}, "notes": ["Charges from +1 to −1 were calculated, in a supercell of 48 atoms whose images lie 10.9 Å apart. There, at one mean-value k-point, away from Γ, VASP relaxed 13 defect structures with PBEsol, and then, with r²SCAN+rVV10, the best at each charge that the defect held. A relaxation stops, often at its first step in the second functional, once it is predicted to gain under 4 meV more in the first or 8 meV in the second, and that gain is counted. One that runs out of steps may have up to 50 meV left. The size correction (after Kumagai and Oba) uses a static permittivity of 8.2 to 12.7 by axis. Of three sites it is on the one that is lowest at a charge of +1, by 0.38 and 0.50 eV in PBEsol. Its other charges were started only there, and on another site its levels may differ.", "Only the nearest neighbours are listed, so longer bonds may be left out.", "The remaining notes are on the crystal's structure and ground state.", "The gap in r²SCAN+rVV10 is typically 20 to 30% too narrow, by our tests."], "values": {"host_band_gap_eV": 1.61, "stable_charges": [1, -1], "transition_levels": [{"charges": "+1/-1", "above_valence_band_eV": 0.71, "below_conduction_band_eV": 0.91}]}, "structure": {"cell": {"a": 17.896, "b": 4.152, "c": 10.808, "beta": 105.94}, "sites": [["In", "4i", 0.1398, 0, 0.4216], ["Ga", "4i", 0.243, 0, 0.2928], ["Ga", "4i", 0.4387, 0, 0.9159], ["Te", "4i", 0.1509, 0, 0.0534], ["Te", "4i", 0.1604, 0, 0.6903], ["Te", "4i", 0.4665, 0, 0.6842]], "relaxed_in": "r²SCAN+rVV10", "starting_structure": "a calculated one, made by putting other elements into a structure from the Materials Project or the Crystallography Open Database and relaxing it with the learned potential PET-OMat"}, "ground_state": {"method": "r²SCAN+rVV10", "program": "our DFT code", "energy_above_hull_meV_per_atom": 18, "magnetic_order": "none"}, "notes_on_the_results": {"notes": ["VASP then ran HSE06 on three of the defect's structures and on the perfect cell, with the atoms held. Those are the states that were stable in r²SCAN or might become so, and the hybrid hasn't tested any other charge. The valence-band top is the perfect cell's highest level, moved by r²SCAN's step from its k-point to the true top, and the gap of 1.6 eV is HSE06's by our DFT code. These values leave out spin–orbit coupling, which narrows the ground state's gap by 0.06 eV.", "As the Fermi level rises through the gap, the defect's charge goes from +1 to −1. (+1/−1) lies 0.71 eV above the valence-band top and 0.91 eV below the conduction-band bottom. It takes more than one electron at once (negative U), and there the charge 0 lies 0.11 eV higher.", "Counting from the valence-band top, the study from r²SCAN+rVV10's energies, in the same gap, has (+1/−1) at 0.57 eV.", "At a charge of +1, it has 1 Ga at 2.00 Å and 2 In at 2.54 to 2.59 Å, where Te had 1 Ga at 2.68 Å and 2 In at 2.84 Å, and lies 1.2 Å off the site. At a charge of −1, it has 1 Ga at 1.90 Å and 2 In at 2.54 to 2.63 Å, where Te had 1 Ga at 2.68 Å and 2 In at 2.84 Å, and lies 1.3 Å off the site."], "on_the_method": {"known_error": "Twenty donors' levels were 0.13 eV from measured ones on average, but the eight deeper than 0.1 eV were 0.3 off and the worst 1.2."}}, "run_times": {"this_property": ["Our DFT code, r²SCAN single point, 2 runs (12 atoms): 10 s (24 k-points) and 35 s (120 k-points) on 4 vCPUs (Intel Xeon).", "Our DFT code, r²SCAN single point with band energies, 4 runs (12 atoms, 24 k-points): from 15 s (bands at 12 k-points) to 30 s (bands at 41 k-points) on 4 vCPUs (Intel Xeon), summing to 86 s.", "Our DFT code, HSE06 single point with band energies (12 atoms, 60 k-points, bands at 6 k-points): 4.6 min on 32 vCPUs (Intel Xeon).", "Our DFT code, r²SCAN single point with band energies (12 atoms, 60 k-points, bands at 4 k-points): 15 s on 4 vCPUs (Intel Xeon 6975P-C).", "Our DFT code, r²SCAN DFPT Γ-point phonons, permittivity and Born charges with their ground state (12 atoms, 60 k-points, further k-points of its own for the field's response): 2.4 min on 16 vCPUs (AMD EPYC).", "pydefect, finite-size charge corrections, 14 runs: 2 s each on 4 vCPUs, summing to 28 s.", "Its runs, timed or not, include those on the perfect crystal, and the semilocal search for the defect's structures."]}}